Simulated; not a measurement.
{"formula": "TaNi3", "space_group": "Pmmn", "property": "Bader charges", "method": {"name": "r²SCAN, with Bader's analysis of the density", "program": "our DFT code", "known_error": "In our tests on over 100 crystals, our DFT code's and VASP's mean charges of an element differed by 0.01 e in the median, and by about 0.3 e at most, in perchlorates, where our DFT code's match a calculation with all the electrons."}, "notes": ["A Bader charge is not an oxidation state: in a salt it's usually smaller, and in an alloy it also counts how the atoms share the space.", "Our own script averages the atoms' charges, and gives any maximum of the density on a bond between two like atoms of a non-metal or metalloid to those atoms.", "Electrons between the atoms, as in an electride, count as an atom's unless the density has a maximum there.", "The values leave out spin–orbit coupling."], "values": {"mean_charges_e": {"Ta": 1.37, "Ni": -0.46}, "mean_basin_volumes_Å3": {"Ta": 12.5, "Ni": 11.8}}, "structure": {"origin_choice": 2, "cell": {"a": 4.206, "b": 5.06, "c": 4.506}, "sites": [["Ta", "2a", 0.25, 0.25, 0.1506], ["Ni", "2b", 0.25, 0.75, 0.1817], ["Ni", "4e", 0.25, 0.0007, 0.6582]], "relaxed_in": "r²SCAN", "starting_structure": "a measured one from the Crystallography Open Database"}, "ground_state": {"method": "r²SCAN", "program": "our DFT code", "energy_above_hull_meV_per_atom": 0, "magnetic_order": "none"}, "run_times": {"this_property": ["Our DFT code, r²SCAN single point with Bader charges (8 atoms, 896 k-points): 56 s on 4 vCPUs (Intel Xeon)."]}}